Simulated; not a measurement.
{"formula": "Ag3In(PO4)2", "space_group": "C2/m", "property": "band gap", "method": {"name": "HSE06, without phonons or spin–orbit coupling, but for the values that name the coupling", "program": "dft", "known_error": "In our tests on 80 compounds of Cu or Ag, HSE06 missed the measured gap by 0.35 eV on average, and was usually too narrow."}, "notes": ["HSE06's band edges were sought on its k-mesh, at points where the ground state's bands lie at or near their edges, and where its own levels pointed to a narrower gap. So a place that symmetry doesn't fix is usually taken from those bands, and is only rough.", "Coordinates of k are in the reciprocal axes of the conventional cell."], "values": {"band_gap_eV": 2.98, "gap_type": "indirect", "valence_top_at": "near k = (0, 0.59, 0.5)", "conduction_bottom_at": "Γ", "least_direct_gap_eV": 3.3, "least_direct_gap_at": "Γ", "band_gap_with_spin_orbit_eV": 2.96}, "structure": {"cell": {"a": 8.73, "b": 5.52, "c": 7.36, "beta": 94.53}, "sites": [["Ag", "2a", 0, 0, 0], ["Ag", "4i", 0.3378, 0, 0.8298], ["In", "2c", 0, 0, 0.5], ["P", "4i", 0.3386, 0, 0.2926], ["O", "4i", 0.2384, 0, 0.4528], ["O", "4i", 0.2415, 0, 0.109], ["O", "8j", 0.0544, 0.274, 0.7032]], "relaxed_in": "r²SCAN", "starting_structure": "a calculated one from the Materials Project"}, "ground_state": {"method": "r²SCAN", "program": "dft", "energy_above_hull_meV_per_atom": 5, "band_gap_eV": 1.77, "magnetic_order": "none"}, "notes_on_the_results": {"notes": ["The gap with spin–orbit coupling is HSE06's, less the 0.02 eV that the coupling takes from the gap in r²SCAN on this structure."]}, "run_times": {"this_property": ["HSE06 single point with band energies (14 atoms, 48 k-points, bands at 1 k-point): 59 s on 16 vCPUs (AMD EPYC).", "r²SCAN+SOC single point with band energies (14 atoms, 48 k-points, with a search for the band edges): 4.0 min on 16 vCPUs (AMD EPYC).", "Together these used 79 vCPU-minutes.", "Of these, the runs added for a study of the band edges with spin–orbit coupling used 63 vCPU-minutes."]}}